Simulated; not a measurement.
{"formula": "KYHg2F8", "space_group": "Pmmm", "property": "effective masses", "method": {"name": "r²SCAN without spin–orbit coupling or phonons, as the bare bands' conductivity masses, averaged over each edge's carriers at 300 K", "program": "The DFT code and BoltzTraP2 26.3.1", "known_error": "We have no test on bands as narrow as its holes', whose masses depend strongly on the functional, and whose real carriers often hop as small polarons, while in our tests the electrons' masses of 12 semiconductors were 8% off HSE06's."}, "notes": ["A carrier's mass is the harmonic mean over directions.", "The distance to the next band is the least at one k-point, among the states within 0.1 eV of the edge.", "Spin–orbit coupling on its heavy atoms can change the masses markedly.", "Coordinates of k are in the reciprocal axes of the conventional cell.", "The remaining notes are on the crystal's structure and ground state.", "The gap of a halide in r²SCAN is typically 25 to 35% too narrow, by our tests.", "With spin–orbit coupling a gap in r²SCAN is usually too narrow, so it needn't be nearer the real one than the gap without."], "caution": "Some of these results are doubtful; see the notes after them.", "values": {"electron_mass_mₑ": 0.57, "electron_masses_by_direction_mₑ": {"along c": 0.53, "along a": 0.56, "along b": 0.62}, "electron_density_of_states_mass_mₑ": 0.56, "effective_density_of_conduction_states_at_300_K_per_cm3": 1.1e+19, "conduction_bottom_at": "Γ", "distance_to_the_next_conduction_band_eV": 1.74, "hole_mass_mₑ": 12, "hole_masses_by_direction_mₑ": {"along b": 5.7, "along a": 26, "along c": 27}, "hole_density_of_states_mass_mₑ": 15, "effective_density_of_valence_states_at_300_K_per_cm3": 1.4e+21, "valence_top_at": "zone-boundary point k = (0.5, 0, 0)", "distance_to_the_next_valence_band_eV": 0.03}, "structure": {"cell": {"a": 3.974, "b": 5.644, "c": 7.902}, "sites": [["K", "1a", 0, 0, 0], ["Y", "1c", 0, 0, 0.5], ["Hg", "2t", 0.5, 0.5, 0.2398], ["F", "2o", 0.5, 0.272, 0], ["F", "2p", 0.5, 0.2242, 0.5], ["F", "4u", 0, 0.2545, 0.2832]], "relaxed_in": "r²SCAN", "starting_structure": "a calculated one from the Alexandria database"}, "ground_state": {"method": "r²SCAN", "program": "dft", "energy_above_hull_meV_per_atom": 44, "magnetic_order": "none"}, "notes_on_the_results": {"notes": ["HSE06 puts the valence top at zone-boundary point k = (0.5, 0, 0.5), so the holes' masses may differ from these."]}, "run_times": {"this_property": ["r²SCAN single point with band energies, 2 runs (12 atoms, 48 k-points): 12 s (bands at 101 k-points) and 20 s (bands at 69 k-points) on 4 vCPUs (Intel Xeon).", "r²SCAN single point with band energies, 3 runs (12 atoms, 48 k-points): from 6 s (bands at 263 k-points) to 10 s (bands at 320 k-points) on 16 vCPUs (Intel Xeon), summing to 26 s.", "BoltzTraP2, band interpolation and Boltzmann transport (12 atoms, 4 bands, 393 irreducible k-points): 5 s on 4 vCPUs (Intel Xeon).", "Together these used 9.4 vCPU-minutes."]}}